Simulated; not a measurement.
{"formula": "Ni9ZnAs2", "space_group": "I4/mmm", "property": "electric field gradients and quadrupole couplings", "method": {"name": "r²SCAN", "program": "our DFT code", "known_error": "In our tests on 74 crystals, none a known magnet or with a U, 83 quadrupole couplings lay typically 10% from the measured ones, but small ones can be far off, and in four salts with nearly degenerate d orbitals Fe's Mössbauer splittings were mostly 1.6 to 3 times too large."}, "notes": ["The gradients are for atoms at rest. Vzz is the tensor's principal value of largest size. A coupling is the size of eQVzz/h, for the isotope's tabulated quadrupole moment Q (Stone, IAEA, INDC(NDS)-0833, 2021). A site's number counts its element's sites in the structure's order.", "The gradient at Ni1, Ni2, Ni3 and Ni4 is less sure than the known error says. In our repeats of gradients over 0.3 × 10²¹ V/m² that passed our other checks, our DFT code's and VASP's sizes differed by over a quarter at 17 of 48 sites of Ni and 12 of 44 of Ir, against 4% of all others.", "The gradients are those of the magnetic state, whose order, uneven filling of the orbitals or slight distortion can give a site a gradient or an asymmetry that the structure's symmetry forbids. Where it makes a site's atoms differ, the largest is given. An NQR line leaves out the hyperfine field of that order, which would split it.", "The remaining notes are on the crystal's structure and ground state.", "r²SCAN can give a metal moments that are too large, or that the real one lacks, and can choose the wrong order."], "caution": "Some of these results are doubtful; see the notes after them.", "values": {"sites": {"Ni1": {"Vzz_1e21_V_per_m2": 2.54, "asymmetry": 0.0, "isotope": "61Ni", "quadrupole_coupling_size_MHz": 9.94, "highest_NQR_line_MHz": 4.97}, "Ni2": {"Vzz_1e21_V_per_m2": 2.63, "asymmetry": 0.0, "isotope": "61Ni", "quadrupole_coupling_size_MHz": 10.3, "highest_NQR_line_MHz": 5.14}, "Ni3": {"Vzz_1e21_V_per_m2": -5.8, "asymmetry": 0.0, "isotope": "61Ni", "quadrupole_coupling_size_MHz": 22.7, "highest_NQR_line_MHz": 11.4}, "Ni4": {"Vzz_1e21_V_per_m2": -3.69, "asymmetry": 0.63, "isotope": "61Ni", "quadrupole_coupling_size_MHz": 14.4, "highest_NQR_line_MHz": 7.69}, "Zn": {"Vzz_1e21_V_per_m2": -0.59, "asymmetry": 0.0, "isotope": "67Zn", "quadrupole_coupling_size_MHz": 1.75, "highest_NQR_line_MHz": 0.525}, "As": {"Vzz_1e21_V_per_m2": 0.46, "asymmetry": 0.0, "Vzz_axis": "along c", "isotope": "75As", "quadrupole_coupling_size_MHz": 3.48, "highest_NQR_line_MHz": 1.74}}}, "structure": {"cell": {"a": 3.575, "c": 20.943}, "sites": [["Ni", "2a", 0, 0, 0], ["Ni", "4d", 0, 0.5, 0.25], ["Ni", "4e", 0, 0, 0.3357], ["Ni", "8g", 0, 0.5, 0.0826], ["Zn", "2b", 0, 0, 0.5], ["As", "4e", 0, 0, 0.169]], "relaxed_in": "r²SCAN", "starting_structure": "a calculated one, made by putting other elements into a structure from the Materials Project or the Crystallography Open Database and relaxing it with the learned potential PET-OMat"}, "ground_state": {"method": "r²SCAN", "program": "our DFT code", "energy_above_hull_meV_per_atom": 63, "magnetic_order": "antiferromagnetic", "kind_of_order_is_decided_in_this_method": false}, "notes_on_the_results": {"notes": ["At As, a coarser mesh of k-points changes the gradient by 17%.", "By Löwdin's projections, As's p orbital along the axis of Vzz holds 1.28 electrons, and the two across it 1.27 each on average. These counts move charge from anions to cations, so they compare only between sites with like neighbours, and to about 0.03 electron. In our tests an imbalance of under 0.2 electron followed the gradient poorly.", "At Ni1, Ni2, Ni3, Ni4 and Zn, a coarser mesh of k-points may change the gradient by up to a quarter, or by 0.04 × 10²¹ V/m² where it is small.", "The remaining notes are on the crystal's structure and ground state.", "The magnetic order is undecided, since the lowest states are too close to rank with confidence."]}, "run_times": {"this_property": ["Our DFT code, r²SCAN single point with electric field gradients, 2 runs (24 atoms, spin-polarised): 2.0 min (676 k-points) and 3.1 min (392 k-points) on 16 vCPUs (AMD EPYC).", "Our DFT code, r²SCAN single point (24 atoms, 392 k-points, spin-polarised): 5.1 min on 16 vCPUs (Intel Xeon).", "Together these used 2.7 vCPU-hours."]}}